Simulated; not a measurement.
{"material": "Sc(0001) on Al-ended V₂AlC(0001) (211 MAX structure)", "family": "metal films on ceramics with which they would react", "design": {"metal": "Sc(0001)", "substrate": "V2AlC(0001):Al"}, "interface": "Sc(0001) on Al-ended V₂AlC(0001) (211 MAX structure)", "metal_structure": "hcp", "model": "A clean film on a clean face, at 0 K. It is strained to a common cell with at least six of its atoms to a layer, and never to a smaller one or a multiple of that, even where the two lattices match, so it usually meets the face at many different sites. The work of adhesion is the work to part them, or twice the metal's surface energy if that is less. The contact angle follows from it by the Young–Dupré equation.", "method": "r²SCAN+rVV10 with PAW at 450 eV, in the DFT code. The learned potential PET-MAD searched for the face's reconstruction and the film's placing, and DFT relaxed the lowest that it found, with the ceramic's lower half held and the film's outer layers rigid. There is no dipole correction. Each material's crystal and surface energy, and an insulator's band edges, were calculated once beforehand, and aren't among this design's timed runs.", "check_against_measurements": {"summary": "This method failed its check. On 45 pairs that would react, changes in the work of adhesion were 1.3 J/m² from those of liquid drops, mostly read at second hand, where 0.45 was allowed and predicting none gives 0.94. Under half of the large changes had the right sign. The drops' works were divided by 0.78, for temperature. A real drop lies on the products of its reaction, while this film lies on the unreacted crystal. The angle was not scored, and the height and any barrier are unchecked.", "properties": {}}, "warnings": ["This face's ending names its highest atoms, or an ionic crystal's highest cation, which needn't make up its whole outer plane."], "work_of_adhesion_J_per_m2": 3.0, "work_to_part_J_per_m2": 3.23, "work_to_part_before_sides_relax_J_per_m2": 3.47, "work_to_part_by_PET_MAD_J_per_m2": 2.96, "given_back_as_sides_relax_J_per_m2": {"film": 0.08, "ceramic": 0.17}, "contact_angle_degrees": 0, "metal_surface_energy_J_per_m2": 1.5, "ceramic_surface_energy_mean_of_both_faces_J_per_m2": 2.72, "first_layer_above_highest_ceramic_atom_angstrom": 2.44, "first_layer_to_nearest_ceramic_atom": {"Sc–Al": {"least_angstrom": 2.79, "mean_angstrom": 2.86, "film_atoms": 7, "film_atoms_near_the_least": 7, "near_means_within_angstrom": 0.35}, "Sc–V": {"least_angstrom": 4.71, "mean_angstrom": 4.73, "film_atoms": 7, "film_atoms_near_the_least": 7, "near_means_within_angstrom": 0.35}, "Sc–C": {"least_angstrom": 5.82, "mean_angstrom": 5.89, "film_atoms": 7, "film_atoms_near_the_least": 7, "near_means_within_angstrom": 0.35}}, "in_the_top_angstrom_of_a_cell_of_the_bare_face": "1 Al", "area_angstrom2": 64.6, "film_principal_strains": [-0.016, -0.016], "angle_as_laid_between_film_shortest_in_plane_bond_and_face_shortest_repeat_degrees": 19.1, "k_mesh": [4, 4, 1], "crystals": ["V₂AlC is indexed in P63/mmc, with a = 2.880 Å, c = 13.098 Å, as DFT relaxed it. It started from the Materials Project's entry mp-1025497, which PET-MAD relaxed first."], "structure_relaxed_by_PET_MAD": {"cell_angstrom": [[8.64, 0.0, 0.0], [4.32, 7.482, 0.0], [0.0, 0.0, 32.379]], "elements": ["Al", "Al", "Al", "Al", "Al", "Al", "Al", "Al", "Al", "V", "V", "V", "V", "V", "V", "V", "V", "V", "C", "C", "C", "C", "C", "C", "C", "C", "C", "V", "V", "V", "V", "V", "V", "V", "V", "V", "Al", "Al", "Al", "Al", "Al", "Al", "Al", "Al", "Al", "V", "V", "V", "V", "V", "V", "V", "V", "V", "C", "C", "C", "C", "C", "C", "C", "C", "C", "V", "V", "V", "V", "V", "V", "V", "V", "V", "Sc", "Sc", "Sc", "Sc", "Sc", "Sc", "Sc", "Sc", "Sc", "Sc", "Sc", "Sc", "Sc", "Sc", "Sc", "Sc", "Sc", "Sc", "Sc", "Sc", "Sc", "Sc", "Sc", "Sc", "Sc", "Sc", "Sc", "Sc"], "positions_angstrom": [[4.372, 5.776, 16.508], [1.383, 0.788, 16.51], [2.94, 3.469, 16.485], [7.193, 5.905, 16.512], [4.247, 1.06, 16.396], [5.996, 3.299, 16.411], [9.905, 5.81, 16.476], [7.061, 0.642, 16.39], [8.73, 3.177, 16.482], [5.757, 6.649, 14.318], [2.855, 1.687, 14.287], [4.345, 4.142, 14.299], [8.635, 6.679, 14.296], [5.762, 1.662, 14.255], [7.236, 4.164, 14.293], [11.507, 6.613, 14.285], [8.619, 1.642, 14.294], [10.078, 4.155, 14.287], [8.632, -0.014, 13.166], [10.062, 2.492, 13.157], [11.526, 4.971, 13.158], [2.87, 0.008, 13.168], [4.315, 2.492, 13.148], [5.77, 4.987, 13.171], [5.759, -0.005, 13.147], [7.202, 2.496, 13.148], [8.645, 5.001, 13.158], [4.325, 5.811, 12.038], [1.432, 0.823, 12.037], [2.877, 3.321, 12.03], [7.197, 5.823, 12.039], [4.31, 0.828, 12.028], [5.763, 3.33, 12.029], [10.079, 5.815, 12.029], [7.202, 0.821, 12.027], [8.638, 3.324, 12.03], [5.76, 6.651, 9.853], [2.88, 1.663, 9.853], [4.32, 4.157, 9.853], [8.64, 6.651, 9.853], [5.76, 1.663, 9.853], [7.2, 4.157, 9.853], [11.52, 6.651, 9.853], [8.64, 1.663, 9.853], [10.08, 4.157, 9.853], [4.318, 5.821, 7.694], [1.438, 0.833, 7.694], [2.878, 3.327, 7.694], [7.198, 5.821, 7.694], [4.318, 0.833, 7.694], [5.758, 3.327, 7.694], [10.078, 5.821, 7.694], [7.198, 0.833, 7.694], [8.638, 3.327, 7.694], [8.638, 0.002, 6.545], [10.078, 2.496, 6.545], [11.518, 4.99, 6.545], [2.878, 0.002, 6.545], [4.318, 2.496, 6.545], [5.758, 4.99, 6.545], [5.758, 0.002, 6.545], [7.198, 2.496, 6.545], [8.638, 4.99, 6.545], [5.758, 6.653, 5.5], [2.878, 1.665, 5.5], [4.318, 4.159, 5.5], [8.638, 6.653, 5.5], [5.758, 1.665, 5.5], [7.198, 4.159, 5.5], [11.518, 6.653, 5.5], [8.638, 1.665, 5.5], [10.078, 4.159, 5.5], [2.029, 2.299, 18.984], [4.928, 3.433, 19.0], [5.718, 6.632, 19.048], [8.117, 4.513, 18.97], [8.861, 7.538, 18.998], [11.334, 5.612, 18.975], [7.664, 1.432, 19.008], [6.973, 8.042, 21.641], [5.713, 1.638, 21.612], [6.311, 4.831, 21.639], [8.81, 2.714, 21.646], [9.417, 5.904, 21.643], [3.24, 3.786, 21.648], [12.503, 7.012, 21.641], [2.011, 2.362, 24.287], [5.097, 3.43, 24.287], [5.714, 6.637, 24.287], [8.183, 4.499, 24.287], [8.8, 7.706, 24.287], [11.268, 5.568, 24.287], [7.566, 1.293, 24.287], [6.949, 8.062, 26.879], [5.714, 1.649, 26.879], [6.331, 4.856, 26.879], [8.8, 2.718, 26.879], [9.417, 5.925, 26.879], [3.246, 3.787, 26.879], [12.503, 6.994, 26.879]]}, "structure_relaxed_by_DFT": {"cell_angstrom": [[8.64, 0.0, 0.0], [4.32, 7.482, 0.0], [0.0, 0.0, 32.379]], "elements": ["Al", "Al", "Al", "Al", "Al", "Al", "Al", "Al", "Al", "V", "V", "V", "V", "V", "V", "V", "V", "V", "C", "C", "C", "C", "C", "C", "C", "C", "C", "V", "V", "V", "V", "V", "V", "V", "V", "V", "Al", "Al", "Al", "Al", "Al", "Al", "Al", "Al", "Al", "V", "V", "V", "V", "V", "V", "V", "V", "V", "C", "C", "C", "C", "C", "C", "C", "C", "C", "V", "V", "V", "V", "V", "V", "V", "V", "V", "Sc", "Sc", "Sc", "Sc", "Sc", "Sc", "Sc", "Sc", "Sc", "Sc", "Sc", "Sc", "Sc", "Sc", "Sc", "Sc", "Sc", "Sc", "Sc", "Sc", "Sc", "Sc", "Sc", "Sc", "Sc", "Sc", "Sc", "Sc"], "positions_angstrom": [[4.407, 5.746, 16.476], [1.32, 0.772, 16.473], [2.926, 3.519, 16.431], [7.195, 5.944, 16.476], [4.193, 1.147, 16.375], [6.086, 3.28, 16.377], [9.864, 5.766, 16.429], [6.984, 0.562, 16.366], [8.776, 3.167, 16.429], [5.752, 6.648, 14.276], [2.825, 1.695, 14.253], [4.36, 4.123, 14.268], [8.637, 6.705, 14.267], [5.756, 1.661, 14.21], [7.25, 4.181, 14.255], [11.509, 6.588, 14.25], [8.587, 1.635, 14.264], [10.074, 4.154, 14.229], [8.625, -0.02, 13.145], [10.042, 2.49, 13.129], [11.534, 4.957, 13.13], [2.863, 0.015, 13.147], [4.307, 2.487, 13.126], [5.775, 4.986, 13.148], [5.764, -0.006, 13.125], [7.196, 2.503, 13.125], [8.65, 5.017, 13.131], [4.325, 5.806, 12.011], [1.422, 0.826, 12.011], [2.874, 3.316, 12.0], [7.2, 5.831, 12.012], [4.306, 0.831, 12.002], [5.761, 3.332, 12.002], [10.082, 5.82, 12.0], [7.199, 0.822, 12.001], [8.631, 3.329, 12.0], [5.76, 6.651, 9.853], [2.88, 1.663, 9.853], [4.32, 4.157, 9.853], [8.64, 6.651, 9.853], [5.76, 1.663, 9.853], [7.2, 4.157, 9.853], [11.52, 6.651, 9.853], [8.64, 1.663, 9.853], [10.08, 4.157, 9.853], [4.318, 5.821, 7.694], [1.438, 0.833, 7.694], [2.878, 3.327, 7.694], [7.198, 5.821, 7.694], [4.318, 0.833, 7.694], [5.758, 3.327, 7.694], [10.078, 5.821, 7.694], [7.198, 0.833, 7.694], [8.638, 3.327, 7.694], [8.638, 0.002, 6.545], [10.078, 2.496, 6.545], [11.518, 4.99, 6.545], [2.878, 0.002, 6.545], [4.318, 2.496, 6.545], [5.758, 4.99, 6.545], [5.758, 0.002, 6.545], [7.198, 2.496, 6.545], [8.638, 4.99, 6.545], [5.758, 6.653, 5.5], [2.878, 1.665, 5.5], [4.318, 4.159, 5.5], [8.638, 6.653, 5.5], [5.758, 1.665, 5.5], [7.198, 4.159, 5.5], [11.518, 6.653, 5.5], [8.638, 1.665, 5.5], [10.078, 4.159, 5.5], [2.067, 2.302, 18.906], [4.911, 3.459, 18.9], [5.737, 6.644, 19.001], [8.127, 4.507, 18.901], [8.901, 7.512, 18.904], [11.331, 5.63, 18.907], [7.707, 1.467, 18.902], [6.991, 8.052, 21.557], [5.724, 1.648, 21.514], [6.316, 4.834, 21.556], [8.83, 2.713, 21.564], [9.413, 5.906, 21.565], [3.25, 3.807, 21.566], [12.506, 7.027, 21.555], [2.015, 2.361, 24.16], [5.101, 3.43, 24.16], [5.718, 6.636, 24.16], [8.187, 4.498, 24.16], [8.804, 7.705, 24.16], [11.272, 5.567, 24.16], [7.57, 1.292, 24.16], [6.953, 8.062, 26.752], [5.718, 1.648, 26.752], [6.335, 4.855, 26.752], [8.804, 2.717, 26.752], [9.421, 5.924, 26.752], [3.25, 3.786, 26.752], [12.507, 6.993, 26.752]]}, "work_of_adhesion_is_capped": "The calculated work to part is larger than the metal's own work of cohesion, so the work of adhesion is the latter. The work to part is the interface's, and a margin of under about 0.1 J/m² doesn't settle which would break first.", "notes_on_the_results": {"warnings": ["By PET-MAD's energies of known phases, these two would react, by 0.17 eV an atom. This is their contact before any new phase has grown."]}, "run_times": ["search of a film's placings with PET-MAD (100 atoms): 35 s on 16 vCPUs (AMD EPYC).", "r²SCAN+rVV10 relaxation of a slab, 5 runs (28 to 100 atoms): 46 to 286 s each on 16 vCPUs (Intel Xeon)."]}